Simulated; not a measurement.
{"formula": "Cs3CrF7", "space_group": "Pbam", "property": "orbital make-up of the electronic states", "method": {"name": "r²SCAN+U (U = 1 eV on Cr), with Löwdin's projections of the states", "program": "our DFT code", "known_error": "In our tests on eleven compounds of Cr to Ni, VASP's U, which acts on other orbitals than our DFT code's, gave the d states 1 to 9 points more of the valence edge, in one made the lowest empty state another band's, and moved the d states' centre up by up to 0.4 eV and the anion's p down by up to 0.6 in the five where those were compared, while another choice of orbitals often changes a share by 10 to 60% of itself."}, "notes": ["Our DFT code projects the states on free atoms' orbitals, made orthogonal by Löwdin's method, and our own script averages over energy, so counts and shares are approximate.", "A shell's centre is the mean energy of the middle 80% of its filled states, over all its element's atoms, and its marks are the means around their 10% and 90% points. Its count includes its share of the bonds, so a formally empty shell has one too.", "What a shell has below the lowest energy that is counted, as in the 2s bands of N, O and F, is left out, so its count can be short.", "Energies are from the valence-band top, and states are counted down to −12 eV, or −17 for Cs 5p. A shell may have gaps between its marks, so its centre is a mean and needn't be a level. Weight in a distant band can pull a mark far out, and the centre too.", "The U lowers the filled states of the shell that it acts on and raises the empty ones, so these figures depend on its size.", "The shares of the highest filled and the lowest empty state are means over any states that are degenerate with them. Those within 0.3 eV can differ, since a flatter band nearby can outweigh that state.", "The rest of the states lies in shells that aren't named, such as most elements' outer s, or in no orbital, as between the atoms. Most metals' empty p shells aren't projected on, so their neighbours' counts and shares take in part of that weight.", "The empty d shell of Cs isn't projected on, so the other atoms' shares take in part of that weight.", "These states are calculated without spin–orbit coupling, which would split Cs 5p.", "The remaining notes are on the crystal's structure and ground state.", "In our tests on five chlorides and bromides, the gap in r²SCAN with a U was up to 1.5 eV too narrow. We have tested no fluoride, whose gap may be several eV too narrow.", "r²SCAN+U can choose the wrong magnetic order, or give one to a crystal that really has none.", "With a U, an order of the d orbitals can distort a crystal far more than it really does."], "caution": "The crystal's structure or ground state is in some doubt; see the notes after the results.", "structure": {"cell": {"a": 8.31, "b": 8.39, "c": 6.26}, "sites": [["Cs", "2a", 0, 0, 0], ["Cs", "4h", 0.1902, 0.3091, 0.5], ["Cr", "2c", 0, 0.5, 0], ["F", "2b", 0, 0, 0.5], ["F", "4g", 0.1528, 0.3431, 0], ["F", "8i", 0.1112, 0.6066, 0.208]], "relaxed_in": "r²SCAN+U (U = 1 eV on Cr)", "starting_structure": "a measured one from the Crystallography Open Database"}, "values": {"filled_shells": {"Cs 5p": {"electrons_per_atom": 6.0, "centre_eV": -5.62, "lower_mark_eV": -6.1, "upper_mark_eV": -4.3}, "Cr 3d": {"electrons_per_atom": 3.7, "centre_eV": -3.45, "lower_mark_eV": -5.4, "upper_mark_eV": -0.3}, "F 2p": {"electrons_per_atom": 5.6, "centre_eV": -2.77, "lower_mark_eV": -4.9, "upper_mark_eV": -0.4}}, "shares_within_0.3_eV_of_the_valence_band_top_percent": {"F 2p": 88, "Cr 3d": 7, "the rest": 5}, "shares_within_0.3_eV_of_the_conduction_band_bottom_percent": {"Cr 3d": 70, "F 2p": 25, "the rest": 5}, "shares_of_the_highest_filled_state_percent": {"F 2p": 94, "the rest": 6}, "shares_of_the_lowest_empty_state_percent": {"Cr 3d": 70, "F 2p": 25, "the rest": 5}, "other_spins_edge_below_the_valence_band_top_eV": 0.0, "other_spins_edge_above_the_conduction_band_bottom_eV": 1.47, "top_and_bottom_have_opposite_spins": false}, "ground_state": {"method": "r²SCAN+U", "program": "our DFT code", "energy_above_hull_meV_per_atom": 0, "magnetic_order": "ferromagnetic", "kind_of_order_is_decided_in_this_method": false}, "notes_on_the_results": {"notes": ["The highest energy at which Cs 5p holds most of the states is −5.13 eV, with no empty range between that and the next filled states.", "The remaining notes are on the crystal's structure and ground state.", "The crystal's structure is within 0.1 Å of space group P4/mbm.", "The crystal's relaxation began in space group P4/mbm with 22 atoms in the primitive cell, and didn't keep that symmetry.", "The magnetic order is undecided, since the lowest states are too close to rank with confidence.", "The electrons with a U may settle in several states, and this is the lowest that a search found in this cell."]}, "run_times": {"this_property": ["Our DFT code, r²SCAN+U single point with density of states (22 atoms, 80 k-points, 441-point k-mesh for the density of states, spin-polarised): 69 s on 16 vCPUs (AMD EPYC)."]}}